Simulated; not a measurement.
{"film": "amorphous In–Ga–Zn oxide (In:Ga:Zn = 3:1:1)", "defect": "one added Cl", "series": "Added Cl atoms in amorphous In–Ga–Zn oxide (In:Ga:Zn = 3:1:1), from site to site", "method": "Plane-wave PAW DFT in our DFT code, at the one k-point (¼, ¼, ¼) and at the film's own fixed lattice. r²SCAN found the structures, with the middle of a smooth cutoff at 330 eV in the searches and then at 540 eV. HSE06, DD-PBE0 and HISS are single points at those structures, at 510 eV. DD-PBE0 has 1/ε∞ = 0.26 of exact exchange, by the film's calculated ε∞, and HISS is a double range-separated hybrid. An even number of electrons was relaxed without spin, and then tested for a lower magnetic state in r²SCAN, but not in the hybrids. \"HSE06, relaxed\" is no single point, but has each structure converged again in HSE06. At each charge DFT relaxed starting structures about the site. Where a first round of those gave a form of the wanted sort, with an even number of electrons, a learned potential proposed more. The lowest form of that sort was taken, which needn't be the lowest in the cell. Where hops were searched, it then settled, step by step, into any lower minimum that it reaches with its charge kept, either over less than 0.2 eV or, if that minimum is no hop away, by a way no higher than its lowest hop. The film wasn't annealed about it. Only the ion Cl⁻ was searched, between the film's atoms or in the place of an O that it pushes out. The first starts lay within about 3.5 Å of the chosen O, and were followed wherever they relaxed to. A formation energy has the Fermi level at the same method's conduction edge, counts Cl from ½Cl₂ at rest, and has Kumagai and Oba's correction for a charge's images. The edges are from a 2×2×2 mesh through Γ. Electrons that spread over more than a quarter of the atoms are the band's, and give no value. Atoms' charges and spins, lengths and harmonic wavenumbers are r²SCAN's, the last with all but the defect's own atoms held. A free energy adds the ideal gases, those atoms' modes and an O₂'s spin states, less the chosen O's three modes for each O of the film that those atoms include or replace, and no other change in the film's vibrations or edges. To see whether the glass itself had relaxed, each of r²SCAN's forms was undone and relaxed, which can miss a gain. A form one hop away wasn't, and may include one. It's the end of a hop that was recorded, and others may end lower. In, Ga and Zn count as bonded to O, F or N within 2.65, 2.35 and 2.5 Å, and to Cl within 0.35 more. Two anions are bonded within 2.1 Å, or 2.3 with Cl. A metal's count of O leaves out an added O₂. Its bond to O is broken or made if it passes that length by 0.15 Å on both sides. Coordinates are in Å from the middle of the defect's anions, or from the O that has most of a lone hole, as are a form's distances to the chosen site and to other forms. The film's change leaves out any atom that is added or taken out, with its bonds.", "film's_making": "The film is modelled by 8 cubic, periodic and stoichiometric cells of 168 atoms, with no surface and no hydrogen of their own. A learned potential cooled each from a melt, at 10 K/ps from 1,900 to 700 K, at no pressure. r²SCAN relaxed the cells to zero pressure, though a cube keeps a shear stress of about 1 GPa, and aged them: it put a vacancy (neutral, and +2) or a proton at each O, or a hydride beside each metal atom, relaxed, undid that and relaxed again, and kept any form that was over 0.04 eV lower with no O–O or metal–metal bond. A wider search can still find lower ones. A sputtered or ALD film isn't made so, and its structure may differ.", "known_errors": "At 30 sites of ten such defects in three compositions, r²SCAN's search was repeated with up to twice the starts and other random shakes. Of their 55 forms, 51 kept their energy within 0.05 eV. The other four differed by 0.3 to 0.5 eV (20 to 35% of r²SCAN's mean gap), two each way, so a search can miss a lower form. In cells four times as large, relaxed again in r²SCAN at the lower cutoff and with no new search, 55 formation energies moved by 0.13 eV, and 39 levels by 0.12 (root mean squares; both about 9% of that gap). Those of charged added O, of two holes and of two trapped electrons moved by up to 0.5. At the same structures, 16 r²SCAN levels differed in VASP by 0.04 eV, and 47 formation energies by 0.08 (root mean squares; 3 and 6% of that gap).", "lab_check": "No energy or level of this defect in an amorphous film was compared with a measurement, so those and their trends with composition are unchecked. In crystals, the enthalpies of making ZnCl₂, GaCl₃ and InCl₃ from their metals' oxides and Cl₂, with O₂ given off, were compared with measured ones, at 298 K and with r²SCAN's harmonic modes. HSE06's were 0.06 eV off for each Cl (a root mean square; 25% of these small enthalpies), within our bar of 0.2 eV, r²SCAN's 28%, DD-PBE0's 24% and HISS's 9%. HSE06's changes between metals were off by 12% of the measured changes, within our bar of 50%. None has dispersion, which would lower these open crystals, so errors may cancel there. HSE06's gap of amorphous InGaZnO₄ is 21% under measured ones, and DD-PBE0's and HISS's are 8 to 9% over.", "cell": {"atoms": "In42 Ga14 Zn14 O98", "side_Å": 13.01, "film's_density_g/cm³": 6.27}, "site": "cell 4, site 144, an O that was chosen at random, apart from its cell's others", "cell's_gap_eV": {"r²SCAN": 1.3, "HSE06": 2.39, "DD-PBE0": 3.17, "HISS": 3.3, "HSE06, relaxed": 2.48}, "calculated_static_permittivity_in_the_correction": 13.9, "charges": [{"charge": "−1", "starting_structures": "45", "it_is": "a chloride ion", "its_anions": [{"atom": "Cl", "its_metals_(and_how_many_O_each_has)": "In at 2.62 Å (5 O), In at 2.80 Å (5 O)", "Bader_charge_e": -0.69}], "from_the_chosen_site_Å": 4.28, "film's_change": {"furthest_move": "O by 0.62 Å", "move_over_0.5_Å": "1 O"}, "atoms_within_3.5_Å_xyz": "Cl 0.00 0.00 0.00; In -1.32 1.90 -1.24; In -1.78 -1.70 -1.33; O 0.30 -2.74 0.86; O 0.28 1.37 -2.53; O 0.15 2.25 1.90; Ga -1.06 -2.09 1.83; O -1.43 -0.44 2.70; O -2.48 -1.75 0.64; Ga 1.89 2.15 1.22; O -0.14 -1.77 -2.60; O -2.82 1.51 0.23; O 2.92 0.68 1.18; O -2.22 0.14 -2.34; Ga -2.84 0.30 1.62", "its_own_atoms'_wavenumbers_cm⁻¹": [233, 180, 158], "formation_energy_eV": {"r²SCAN": -0.49, "HSE06": -0.34, "DD-PBE0": -0.71, "HISS": -0.92, "HSE06, relaxed": -0.39}, "of_which_the_images'_correction_in_r²SCAN_eV": 0.11, "to_add_for_a_free_energy_eV": {"against": "1 bar of Cl₂", "100 °C": 0.34}}], "note_on_the_runs": "A run of rough relaxations has up to four, with the time of all and the steps of the longest.", "run_times": ["rough r²SCAN relaxations of a search, in our DFT code, 13 runs (168 to 169 atoms): 61 to 2,214 s each on 4 vCPUs (AMD EPYC, Intel Xeon).", "relaxations with a learned potential, and not DFT (169 atoms): 7 s on one shared H100.", "r²SCAN relaxation and single point, in our DFT code (169 atoms): 174 s on 8 vCPUs (AMD EPYC).", "single points in HSE06, DD-PBE0, HISS, with the search for lower states, in our DFT code (169 atoms): 44 s on one H100.", "HSE06 relaxation and single point, in our DFT code (169 atoms): 31 s on one H100.", "r²SCAN force constants by finite differences, in our DFT code, 2 runs (168 to 169 atoms): 188 to 194 s each on 8 vCPUs (AMD EPYC).", "the molecule Cl₂ in each method, with its modes, in our DFT code (2 atoms): 277 s on 8 vCPUs (Intel Xeon).", "rough r²SCAN relaxations of a search, in our DFT code (168 atoms): 7 s on one H200.", "r²SCAN relaxation and single point, in our DFT code (168 atoms): 14 s on one H200.", "single points in HSE06, DD-PBE0, HISS, with the search for lower states, in our DFT code (168 atoms): 46 s on one H200.", "HSE06 relaxation and single point, in our DFT code (168 atoms): 28 s on one H200.", "single points in r²SCAN, HSE06, DD-PBE0, HISS, with the search for lower states, in our DFT code (168 atoms): 146 s on one H200.", "single points in HSE06, with the search for lower states, in our DFT code (168 atoms): 36 s on one H200."]}